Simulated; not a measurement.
{"formula": "FrRbBr2", "space_group": "R-3m", "property": "relaxed structure and formation energy", "method": {"name": "r²SCAN+rVV10", "program": "dft", "known_error": "On compounds with a large volume per atom in our tests, it missed measured formation enthalpies by 0.06 eV per atom and volumes by 1.7% on average."}, "notes": ["A learned potential took the relaxation's first steps, and DFT finished it. No distortion of lower symmetry was looked for, except any that an order of spins or orbitals brings, so the crystal may be unstable against one.", "The values with spin–orbit coupling rest on a further run, with no atom moved. All the others leave it out.", "The hull is built from a list of measured and predicted phases of these elements, in the same method. Most of those were relaxed by a learned potential and then loosely by DFT, which in a few left the potential's cell as it was.", "The formation energy is relative to bcc Fr (a calculated form, as the solid has never been made), bcc Rb and solid Br₂.", "Rough estimates, from structures that learned potentials relaxed, put some other structures of this formula higher, and DFT didn't calculate them.", "Nearly all the compounds of Fr from which the hull is built are copies of like elements' compounds, so a missing competing phase is likelier than usual.", "Francium has no stable isotope, so this crystal is radioactive.", "The gap of a halide in r²SCAN+rVV10 is typically 25 to 35% too narrow, by our tests.", "With spin–orbit coupling a gap in r²SCAN+rVV10 is usually too narrow, so it needn't be nearer the real one than the gap without."], "structure": {"cell": {"a": 4.989, "c": 24.927}, "sites": [["Fr", "3a", 0, 0, 0], ["Rb", "3b", 0, 0, 0.5], ["Br", "6c", 0, 0, 0.2426]], "relaxed_in": "r²SCAN+rVV10", "before_relaxation": {"source": "a guess, made by putting other elements into another crystal's structure, with its cell estimated from like compounds, by learned potentials and a fit to DFT's volumes", "space_group": "R-3m", "cell": {"a": 5.103, "c": 24.982}, "sites": [["Fr", "3a", 0, 0, 0], ["Rb", "3b", 0, 0, 0.5], ["Br", "6c", 0, 0, 0.2449]]}}, "values": {"formation_energy_eV_per_atom": -1.955, "energy_above_hull_meV_per_atom": 34, "band_gap_eV": 4.54, "gap_is_direct": true, "least_direct_gap_eV": 4.54, "density_g_per_cm3": 4.34, "volume_Å3_per_atom": 44.77, "magnetic_order": "none", "formation_energy_with_spin_orbit_eV_per_atom": -1.954, "band_gap_with_spin_orbit_eV": 4.36, "least_direct_gap_with_spin_orbit_eV": 4.36, "dimensions_of_bonding": 3, "is_polar": false, "nearest_neighbours_Å": {"Rb–Br": 3.45, "Fr–Br": 3.66}, "neighbours": {"Fr": "6 Br at 3.66 Å [FrBr₆ octahedron, angles 86 to 94°]", "Rb": "6 Br at 3.45 Å [RbBr₆ octahedron]", "Br": "3 Rb at 3.45 Å and 3 Fr at 3.66 Å"}, "lowest_mixture_of_other_formulas": [{"formula": "FrBr", "space_group": "Pm-3m", "share_of_atoms": 0.5, "formation_energy_eV_per_atom": -1.992, "structure_is_by_analogy": true}, {"formula": "RbBr", "space_group": "Pm-3m", "share_of_atoms": 0.5, "formation_energy_eV_per_atom": -1.985, "structure_is_from": "the Materials Project"}], "energy_above_that_mixture_meV_per_atom": 34}, "notes_on_the_results": {"notes": ["The RbBr in the mixture lies 3 meV per atom below its usual form, which is in space group Fm-3m (COD 9009737).", "The relaxed crystal is itself among the listed phases, one built by analogy with a form of CsRbBr₂.", "No moments survive from a start with parallel spins.", "The band gap is direct, at Γ."]}, "run_times": {"relaxation_and_ground_state": ["The learned potential PET-MAD, first guess at the structure, which DFT may not use (4 atoms): 16 s on 4 vCPUs (AMD EPYC).", "r²SCAN+rVV10 single point, 2 runs (4 atoms): 10 s (32 k-points) and 36 s (50 k-points, spin-polarised) on 4 vCPUs (Intel Xeon).", "r²SCAN+rVV10 relaxation, 2 runs (4 atoms): 29 s (256 k-points, 2 steps) and 1.7 min (50 k-points, 8 steps) on 4 vCPUs (Intel Xeon).", "r²SCAN+rVV10 single point with band energies, 2 runs (4 atoms, 64 k-points): 17 s (bands at 3 k-points) and 21 s (bands at 56 k-points) on 4 vCPUs (Intel Xeon).", "r²SCAN+rVV10+SOC single point with band energies (4 atoms, 32 k-points, bands at 7 k-points): 43 s on 4 vCPUs (Intel Xeon).", "r²SCAN+rVV10+SOC single point with band energies (4 atoms, 32 k-points, with a search for the band edges over many further k-points): 44 s on 16 vCPUs (Intel Xeon).", "Together these used 30 vCPU-minutes."]}}